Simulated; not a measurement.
{"material": "amorphous B₀.₈Nb₀.₂O₁.₇ on Si", "family": "amorphous insulators on silicon, germanium and other cubic channels", "design": {"channel": "Si", "host": "B", "guest": "Nb", "share": 0.2, "nitrogen": 0}, "what": "one periodic stack of amorphous B₀.₈Nb₀.₂O₁.₇ and Si(001), with two interfaces", "formula": "Nb10B40O101Si88", "method": "A stack is periodic, with two abrupt interfaces on Si(001), and has no native oxide, interlayer, hydrogen or fixed charge. The insulator has just enough extra anions to take the electrons of the faces' cut bonds. The insulator was melted and quenched between the faces by the learned potential PET-MAD, with every mass set to 25 u, under restraints that keep the channel whole, its back bonds free of anions, the anions apart and the film unpolarised. Then r²SCAN relaxed it for up to about eight steps at one k-point, with the channel's inner planes held, and lined up the two sides by the potentials at their atoms. The insulator's edges are medians over 6 cells of the glass alone, which PET-MAD quenched and r²SCAN relaxed. They are from PBE0 with 1/ε∞ of exact exchange, in one snapshot of PET-MAD's zero-point and 300 K vibrations. The channel's edges are HSE06's at r²SCAN's lattice, with the valence edge raised as spin–orbit coupling raises r²SCAN's. The code is our DFT code, but for the channel's lattice and spin–orbit shift and the glass's ε∞, which are VASP's.", "check_against_measurements": {"summary": "This method failed its check, against internal photoemission from one group on 12 channels and photoemission from seven groups on silicon. Between channels, a change in the insulator's conduction edge over the channel's valence edge was 0.68 eV off (root mean square), where 0.5 was allowed and predicting no change gives 0.70. A change of insulator was 0.69 eV off for electrons, against 0.64, and 0.87 for holes, against 0.92. Without silica, both were about twice as far off as predicting no change. Against internal photoemission, the conduction edges of insulators other than silica lay 0.5 eV too low on silicon, on average, and 0.5 eV too high on germanium. Barriers for holes were 0.7 eV too high on average, and Al₂O₃'s and HfO₂'s on silicon 0.9 to 2.3 eV too high. Nine of the alloy channels weren't compared, SiGe among them. The channel's gap, which the barrier for electrons subtracts, is unchecked, as are the density, the permittivity and the bonds.", "properties": {}}, "caveats": ["The potential feels no long-range field, and it sets where the ions near the interface end up, and so the interface's dipole. Melting eight pairs again in r²SCAN moved their mean barriers by up to 0.7 eV, and the standard errors leave that out.", "A stack has a gap if r²SCAN gives it over 0.3 eV at its one k-point. The others are averaged in, and the mean is unsound if they are the majority.", "By our own rule, a cell is partly crystallised if its cations' strongest Bragg peak is over half a perfect crystal's. Glassy ones have 0.15 to 0.4 of it, and some lie between.", "The hybrid's gaps of these glasses can miss those of real films by about 2 eV either way. Silica's is 9.9 eV against a measured 8.9 (Afanas'ev and Stesmans, 2000)."], "this_stack": {"electron_barrier_ev": null, "hole_barrier_ev": null, "r2scan_gap_at_one_k_point_ev": 0.016}, "mean_of_all_stacks": {"electron_barrier_ev": null, "hole_barrier_ev": null, "percent_with_a_gap": 30.0}, "partly_crystallised": false, "strongest_bragg_peak_of_the_cations": 0.149, "mean_atom_of_the_channel_faces": {"bonds_to_insulator_anions": 2.062, "bonds_to_insulator_cations": 0.0, "bonds_along_the_face": 0.0, "share_with_under_four_bonds": 0.062}, "largest_force_left_ev_angstrom": 0.251, "quench_ps": 13.8, "structure_from_learned_potential": {"lattice_angstrom": [[10.88, 0.0, 0.0], [0.0, 10.88, 0.0], [0.0, 0.0, 35.573]], "sites_fractional": [["Si", 0.982, 0.9818, 0.3839], ["Si", 0.2609, 0.2752, 0.3808], ["Si", 0.9823, 0.5197, 0.3905], ["Si", 0.2194, 0.711, 0.388], ["Si", 0.5018, 0.0126, 0.3806], ["Si", 0.7798, 0.2971, 0.3829], ["Si", 0.4854, 0.4596, 0.3848], ["Si", 0.7748, 0.7812, 0.3809], ["Si", 0.1175, 0.3906, 0.3465], ["Si", 0.3691, 0.1308, 0.3431], ["Si", 0.1276, 0.8685, 0.3478], ["Si", 0.377, 0.6191, 0.3502], ["Si", 0.628, 0.376, 0.3418], ["Si", 0.8744, 0.1311, 0.3479], ["Si", 0.6272, 0.8819, 0.3438], ["Si", 0.8761, 0.6313, 0.3439], ["Si", 0.0033, 0.2531, 0.308], ["Si", 0.2476, 0.9961, 0.3071], ["Si", 0.0033, 0.7521, 0.3061], ["Si", 0.2523, 0.5016, 0.3074], ["Si", 0.5021, 0.2489, 0.305], ["Si", 0.7526, 0.0078, 0.3064], ["Si", 0.4981, 0.7476, 0.3087], ["Si", 0.7512, 0.506, 0.3055], ["Si", 0.125, 0.125, 0.2676], ["Si", 0.375, 0.375, 0.2676], ["Si", 0.125, 0.625, 0.2676], ["Si", 0.375, 0.875, 0.2676], ["Si", 0.625, 0.125, 0.2676], ["Si", 0.875, 0.375, 0.2676], ["Si", 0.625, 0.625, 0.2676], ["Si", 0.875, 0.875, 0.2676], ["Si", 0.0, 0.0, 0.2294], ["Si", 0.25, 0.25, 0.2294], ["Si", 0.0, 0.5, 0.2294], ["Si", 0.25, 0.75, 0.2294], ["Si", 0.5, 0.0, 0.2294], ["Si", 0.75, 0.25, 0.2294], ["Si", 0.5, 0.5, 0.2294], ["Si", 0.75, 0.75, 0.2294], ["Si", 0.125, 0.375, 0.1911], ["Si", 0.375, 0.125, 0.1911], ["Si", 0.125, 0.875, 0.1911], ["Si", 0.375, 0.625, 0.1911], ["Si", 0.625, 0.375, 0.1911], ["Si", 0.875, 0.125, 0.1911], ["Si", 0.625, 0.875, 0.1911], ["Si", 0.875, 0.625, 0.1911], ["Si", 0.0, 0.25, 0.1529], ["Si", 0.25, 0.0, 0.1529], ["Si", 0.0, 0.75, 0.1529], ["Si", 0.25, 0.5, 0.1529], ["Si", 0.5, 0.25, 0.1529], ["Si", 0.75, 0.0, 0.1529], ["Si", 0.5, 0.75, 0.1529], ["Si", 0.75, 0.5, 0.1529], ["Si", 0.125, 0.125, 0.1147], ["Si", 0.375, 0.375, 0.1147], ["Si", 0.125, 0.625, 0.1147], ["Si", 0.375, 0.875, 0.1147], ["Si", 0.625, 0.125, 0.1147], ["Si", 0.875, 0.375, 0.1147], ["Si", 0.625, 0.625, 0.1147], ["Si", 0.875, 0.875, 0.1147], ["Si", 0.0039, 0.9973, 0.0793], ["Si", 0.2537, 0.2523, 0.0763], ["Si", 0.9959, 0.5073, 0.0757], ["Si", 0.248, 0.7523, 0.0745], ["Si", 0.494, 0.9985, 0.0769], ["Si", 0.7488, 0.254, 0.0793], ["Si", 0.496, 0.4992, 0.0764], ["Si", 0.748, 0.7488, 0.0771], ["Si", 0.13, 0.3855, 0.0408], ["Si", 0.3751, 0.1227, 0.0369], ["Si", 0.1193, 0.8838, 0.0366], ["Si", 0.3645, 0.6148, 0.038], ["Si", 0.6258, 0.371, 0.0401], ["Si", 0.8755, 0.1245, 0.0462], ["Si", 0.6129, 0.8657, 0.0405], ["Si", 0.8706, 0.6328, 0.0358], ["Si", 0.0097, 0.2402, 0.0099], ["Si", 0.2152, 0.0386, 0.9986], ["Si", 0.9531, 0.8036, 0.0011], ["Si", 0.2224, 0.5032, 0.9907], ["Si", 0.5417, 0.2095, 0.0037], ["Si", 0.7444, 0.0019, 0.0114], ["Si", 0.512, 0.7169, 0.0013], ["Si", 0.7246, 0.5157, 0.0015], ["O", 0.9182, 0.5566, 0.4314], ["O", 0.1641, 0.314, 0.8375], ["O", 0.0506, 0.9644, 0.8021], ["O", 0.3751, 0.3614, 0.396], ["B", 0.6154, 0.3573, 0.4394], ["B", 0.0871, 0.4607, 0.9252], ["B", 0.1297, 0.1202, 0.4359], ["O", 0.0819, 0.9698, 0.517], ["O", 0.1112, 0.4998, 0.5453], ["O", 0.3431, 0.6781, 0.777], ["O", 0.2976, 0.071, 0.8159], ["B", 0.0303, 0.8414, 0.802], ["O", 0.0353, 0.101, 0.7508], ["B", 0.8015, 0.8149, 0.8118], ["O", 0.9451, 0.3024, 0.6606], ["O", 0.5644, 0.3217, 0.4727], ["O", 0.1091, 0.1432, 0.9914], ["O", 0.9744, 0.4609, 0.9081], ["Nb", 0.1751, 0.5929, 0.5007], ["O", 0.9316, 0.5209, 0.8249], ["O", 0.6413, 0.1191, 0.4854], ["O", 0.0122, 0.7646, 0.9607], ["B", 0.6608, 0.9474, 0.7054], ["O", 0.7468, 0.116, 0.8494], ["Nb", 0.4485, 0.6915, 0.5497], ["O", 0.9041, 0.0908, 0.6496], ["O", 0.7636, 0.4461, 0.9621], ["B", 0.1984, 0.5379, 0.5692], ["O", 0.341, 0.6255, 0.8975], ["O", 0.5786, 0.6869, 0.5132], ["O", 0.3151, 0.7096, 0.7009], ["O", 0.6993, 0.7237, 0.4153], ["O", 0.1257, 0.7642, 0.5472], ["O", 0.5734, 0.7561, 0.8895], ["O", 0.1535, 0.1208, 0.4738], ["B", 0.6071, 0.9985, 0.4876], ["O", 0.3222, 0.7096, 0.4916], ["O", 0.0229, 0.6558, 0.4821], ["O", 0.3053, 0.9437, 0.7618], ["O", 0.1796, 0.4711, 0.8976], ["O", 0.4325, 0.3247, 0.7145], ["O", 0.0446, 0.0397, 0.4221], ["B", 0.8337, 0.3439, 0.9551], ["B", 0.8096, 0.0948, 0.6751], ["B", 0.2895, 0.0171, 0.9194], ["O", 0.5923, 0.2769, 0.894], ["O", 0.8067, 0.6634, 0.4785], ["B", 0.6039, 0.6832, 0.8081], ["O", 0.6498, 0.9857, 0.7428], ["B", 0.1941, 0.236, 0.631], ["B", 0.5305, 0.8205, 0.6614], ["O", 0.3452, 0.4303, 0.9751], ["O", 0.2888, 0.1712, 0.7358], ["B", 0.9751, 0.1929, 0.6436], ["O", 0.4842, 0.7398, 0.4473], ["O", 0.1098, 0.4478, 0.9617], ["O", 0.1374, 0.6836, 0.9148], ["B", 0.9176, 0.6251, 0.4631], ["B", 0.3941, 0.7381, 0.8066], ["B", 0.5486, 0.2051, 0.4853], ["O", 0.1135, 0.5943, 0.7325], ["B", 0.1701, 0.4741, 0.6367], ["B", 0.5463, 0.0493, 0.7506], ["O", 0.8326, 0.4151, 0.7036], ["O", 0.2027, 0.0221, 0.6783], ["O", 0.261, 0.0012, 0.9563], ["O", 0.4862, 0.2664, 0.9649], ["B", 0.3632, 0.7354, 0.4556], ["O", 0.215, 0.4785, 0.4703], ["O", 0.8733, 0.092, 0.7958], ["B", 0.1144, 0.6978, 0.9518], ["B", 0.8501, 0.3057, 0.6859], ["O", 0.1138, 0.863, 0.7314], ["O", 0.8779, 0.8802, 0.3973], ["O", 0.5819, 0.8575, 0.6946], ["O", 0.3033, 0.9384, 0.6252], ["O", 0.4206, 0.2756, 0.8547], ["B", 0.3625, 0.4251, 0.7065], ["O", 0.92, 0.7875, 0.8032], ["O", 0.8985, 0.3838, 0.3893], ["O", 0.495, 0.9658, 0.5032], ["O", 0.6872, 0.9058, 0.479], ["O", 0.7258, 0.4042, 0.845], ["O", 0.1097, 0.6141, 0.3964], ["O", 0.8457, 0.907, 0.9905], ["Nb", 0.2735, 0.1933, 0.8516], ["B", 0.2033, 0.7151, 0.831], ["B", 0.9822, 0.0529, 0.7824], ["O", 0.4874, 0.702, 0.6607], ["Nb", 0.7558, 0.268, 0.8745], ["O", 0.5699, 0.465, 0.4235], ["O", 0.4886, 0.0413, 0.7856], ["B", 0.41, 0.8932, 0.6092], ["O", 0.242, 0.4289, 0.7175], ["Nb", 0.031, 0.427, 0.8564], ["O", 0.1954, 0.2, 0.4149], ["O", 0.9156, 0.3046, 0.9809], ["Nb", 0.43, 0.7709, 0.9087], ["O", 0.2926, 0.1568, 0.6343], ["O", 0.7706, 0.3698, 0.7684], ["O", 0.4086, 0.8456, 0.5745], ["O", 0.62, 0.6174, 0.9902], ["O", 0.1313, 0.7605, 0.8012], ["B", 0.4095, 0.6425, 0.6833], ["O", 0.2448, 0.1204, 0.8991], ["O", 0.5066, 0.0266, 0.4236], ["O", 0.9349, 0.2915, 0.8578], ["O", 0.1884, 0.65, 0.9802], ["O", 0.5139, 0.8969, 0.6318], ["B", 0.4062, 0.0548, 0.5052], ["O", 0.4038, 0.37, 0.9136], ["B", 0.1776, 0.0401, 0.5011], ["O", 0.3022, 0.5809, 0.5505], ["O", 0.6482, 0.1058, 0.9919], ["O", 0.4339, 0.1752, 0.4993], ["O", 0.214, 0.3563, 0.6371], ["B", 0.4119, 0.3576, 0.9518], ["O", 0.4571, 0.7716, 0.962], ["Nb", 0.6528, 0.7403, 0.4677], ["O", 0.7038, 0.2856, 0.4229], ["O", 0.4221, 0.5203, 0.6896], ["O", 0.2748, 0.7589, 0.4282], ["B", 0.2676, 0.038, 0.6442], ["O", 0.8148, 0.2722, 0.9241], ["O", 0.5149, 0.7687, 0.8092], ["B", 0.1568, 0.512, 0.7049], ["O", 0.7288, 0.7112, 0.8128], ["O", 0.0824, 0.1812, 0.6246], ["B", 0.4045, 0.2088, 0.7246], ["B", 0.2145, 0.6046, 0.8921], ["O", 0.7565, 0.924, 0.8224], ["O", 0.8064, 0.5683, 0.7513], ["O", 0.1655, 0.6219, 0.8524], ["B", 0.4764, 0.3109, 0.8884], ["O", 0.1223, 0.5266, 0.6692], ["O", 0.3619, 0.9372, 0.9009], ["Nb", 0.7645, 0.5079, 0.8016], ["Nb", 0.1824, 0.0314, 0.7294], ["B", 0.8025, 0.4489, 0.7385], ["O", 0.7815, 0.2029, 0.6937], ["O", 0.5228, 0.6192, 0.5853], ["B", 0.7934, 0.0435, 0.8217], ["O", 0.5915, 0.5605, 0.8036], ["O", 0.3178, 0.7699, 0.8362], ["O", 0.1873, 0.5488, 0.6074], ["O", 0.75, 0.9881, 0.6822], ["Nb", 0.2145, 0.7285, 0.7423], ["B", 0.1044, 0.864, 0.5327], ["O", 0.2905, 0.0176, 0.5155], ["O", 0.4989, 0.1254, 0.724], ["B", 0.3667, 0.018, 0.7873]]}, "structure_after_r2scan": {"lattice_angstrom": [[10.88, 0.0, 0.0], [0.0, 10.88, 0.0], [0.0, 0.0, 35.573]], "sites_fractional": [["Si", 0.9786, 0.9764, 0.3828], ["Si", 0.2563, 0.2734, 0.3781], ["Si", 0.9779, 0.5167, 0.3868], ["Si", 0.2144, 0.7071, 0.3861], ["Si", 0.4973, 0.0088, 0.3796], ["Si", 0.7778, 0.2934, 0.3808], ["Si", 0.4813, 0.4558, 0.3835], ["Si", 0.7694, 0.7784, 0.3788], ["Si", 0.1168, 0.3885, 0.3436], ["Si", 0.3672, 0.1288, 0.3422], ["Si", 0.1254, 0.8669, 0.3472], ["Si", 0.3764, 0.6184, 0.3499], ["Si", 0.625, 0.3742, 0.341], ["Si", 0.8738, 0.1279, 0.3474], ["Si", 0.6243, 0.8821, 0.3425], ["Si", 0.8709, 0.631, 0.3416], ["Si", 0.0008, 0.2504, 0.3072], ["Si", 0.2457, 0.9942, 0.3066], ["Si", 0.0022, 0.7511, 0.3055], ["Si", 0.2526, 0.5024, 0.3068], ["Si", 0.5005, 0.2471, 0.3046], ["Si", 0.7523, 0.0071, 0.306], ["Si", 0.4964, 0.7465, 0.3081], ["Si", 0.7484, 0.503, 0.3048], ["Si", 0.125, 0.125, 0.2676], ["Si", 0.375, 0.375, 0.2676], ["Si", 0.125, 0.625, 0.2676], ["Si", 0.375, 0.875, 0.2676], ["Si", 0.625, 0.125, 0.2676], ["Si", 0.875, 0.375, 0.2676], ["Si", 0.625, 0.625, 0.2676], ["Si", 0.875, 0.875, 0.2676], ["Si", 0.0, 0.0, 0.2294], ["Si", 0.25, 0.25, 0.2294], ["Si", 0.0, 0.5, 0.2294], ["Si", 0.25, 0.75, 0.2294], ["Si", 0.5, 0.0, 0.2294], ["Si", 0.75, 0.25, 0.2294], ["Si", 0.5, 0.5, 0.2294], ["Si", 0.75, 0.75, 0.2294], ["Si", 0.125, 0.375, 0.1911], ["Si", 0.375, 0.125, 0.1911], ["Si", 0.125, 0.875, 0.1911], ["Si", 0.375, 0.625, 0.1911], ["Si", 0.625, 0.375, 0.1911], ["Si", 0.875, 0.125, 0.1911], ["Si", 0.625, 0.875, 0.1911], ["Si", 0.875, 0.625, 0.1911], ["Si", 0.0, 0.25, 0.1529], ["Si", 0.25, 0.0, 0.1529], ["Si", 0.0, 0.75, 0.1529], ["Si", 0.25, 0.5, 0.1529], ["Si", 0.5, 0.25, 0.1529], ["Si", 0.75, 0.0, 0.1529], ["Si", 0.5, 0.75, 0.1529], ["Si", 0.75, 0.5, 0.1529], ["Si", 0.125, 0.125, 0.1147], ["Si", 0.375, 0.375, 0.1147], ["Si", 0.125, 0.625, 0.1147], ["Si", 0.375, 0.875, 0.1147], ["Si", 0.625, 0.125, 0.1147], ["Si", 0.875, 0.375, 0.1147], ["Si", 0.625, 0.625, 0.1147], ["Si", 0.875, 0.875, 0.1147], ["Si", 0.0056, 0.9964, 0.0784], ["Si", 0.254, 0.2517, 0.0752], ["Si", 0.0007, 0.5033, 0.0748], ["Si", 0.2506, 0.7499, 0.0739], ["Si", 0.496, 0.996, 0.0763], ["Si", 0.7515, 0.2518, 0.0786], ["Si", 0.4979, 0.4973, 0.0758], ["Si", 0.7498, 0.7469, 0.0771], ["Si", 0.1322, 0.3824, 0.0371], ["Si", 0.378, 0.121, 0.0357], ["Si", 0.1212, 0.8803, 0.0352], ["Si", 0.3675, 0.613, 0.036], ["Si", 0.6277, 0.3676, 0.0388], ["Si", 0.8789, 0.1239, 0.0445], ["Si", 0.6175, 0.8642, 0.0397], ["Si", 0.8733, 0.6307, 0.0356], ["Si", 0.0144, 0.2336, 0.0068], ["Si", 0.2195, 0.0337, 0.9974], ["Si", 0.9541, 0.7998, 0.9997], ["Si", 0.2425, 0.4988, 0.9895], ["Si", 0.547, 0.2045, 0.0019], ["Si", 0.7495, 0.9989, 0.0103], ["Si", 0.5213, 0.7125, 0.0012], ["Si", 0.73, 0.512, 0.0009], ["O", 0.9092, 0.5554, 0.427], ["O", 0.1458, 0.276, 0.8341], ["O", 0.0511, 0.9462, 0.787], ["O", 0.3686, 0.3599, 0.3943], ["B", 0.6134, 0.3511, 0.4381], ["B", 0.1099, 0.4366, 0.9211], ["B", 0.1289, 0.113, 0.4324], ["O", 0.0774, 0.9695, 0.5103], ["O", 0.0749, 0.5008, 0.5421], ["O", 0.3906, 0.7061, 0.7691], ["O", 0.2975, 0.0585, 0.8065], ["B", 0.0523, 0.8249, 0.7954], ["O", 0.022, 0.081, 0.7368], ["B", 0.8358, 0.7898, 0.8127], ["O", 0.9526, 0.3076, 0.6631], ["O", 0.5631, 0.3135, 0.4713], ["O", 0.1144, 0.1373, 0.9879], ["O", 0.9909, 0.4113, 0.9093], ["Nb", 0.1525, 0.5842, 0.4982], ["O", 0.9235, 0.4959, 0.8271], ["O", 0.6338, 0.1066, 0.4817], ["O", 0.0081, 0.7544, 0.959], ["B", 0.6757, 0.9366, 0.6975], ["O", 0.7534, 0.0892, 0.8441], ["Nb", 0.4353, 0.6507, 0.5458], ["O", 0.9189, 0.0985, 0.6468], ["O", 0.7762, 0.4422, 0.962], ["B", 0.1628, 0.5296, 0.5671], ["O", 0.3282, 0.6276, 0.8978], ["O", 0.5645, 0.6651, 0.5096], ["O", 0.3453, 0.6944, 0.6932], ["O", 0.691, 0.7187, 0.4125], ["O", 0.1156, 0.7646, 0.5415], ["O", 0.5717, 0.7345, 0.8855], ["O", 0.1742, 0.1123, 0.4684], ["B", 0.595, 0.987, 0.4843], ["O", 0.3158, 0.6791, 0.4891], ["O", 0.01, 0.6601, 0.4772], ["O", 0.3041, 0.9422, 0.7497], ["O", 0.1793, 0.4628, 0.8878], ["O", 0.4419, 0.3003, 0.6958], ["O", 0.042, 0.0298, 0.4216], ["B", 0.8356, 0.3353, 0.9531], ["B", 0.8236, 0.0929, 0.6721], ["B", 0.2916, 0.0016, 0.9178], ["O", 0.5723, 0.2244, 0.8874], ["O", 0.7938, 0.6481, 0.4756], ["B", 0.6269, 0.6852, 0.8163], ["O", 0.6498, 0.9775, 0.7335], ["B", 0.2014, 0.2457, 0.6273], ["B", 0.5436, 0.8084, 0.6536], ["O", 0.3738, 0.4354, 0.973], ["O", 0.2849, 0.1594, 0.7164], ["B", 0.9841, 0.2053, 0.6427], ["O", 0.4729, 0.7216, 0.4434], ["O", 0.1518, 0.4248, 0.9553], ["O", 0.1142, 0.656, 0.9122], ["B", 0.9056, 0.6206, 0.4592], ["B", 0.4301, 0.7465, 0.803], ["B", 0.5465, 0.1973, 0.4845], ["O", 0.1556, 0.5917, 0.7342], ["B", 0.168, 0.474, 0.6369], ["B", 0.5425, 0.0393, 0.7381], ["O", 0.8297, 0.4064, 0.7071], ["O", 0.2023, 0.0041, 0.6633], ["O", 0.2684, 0.9927, 0.9549], ["O", 0.4964, 0.2575, 0.9615], ["B", 0.3534, 0.7157, 0.4536], ["O", 0.1774, 0.4633, 0.4688], ["O", 0.8795, 0.0833, 0.7886], ["B", 0.1052, 0.6806, 0.9496], ["B", 0.8548, 0.3026, 0.6877], ["O", 0.1319, 0.8445, 0.7176], ["O", 0.8743, 0.8743, 0.3954], ["O", 0.6093, 0.84, 0.6847], ["O", 0.3097, 0.9509, 0.6076], ["O", 0.3987, 0.2686, 0.8522], ["B", 0.3814, 0.4094, 0.694], ["O", 0.9535, 0.7562, 0.8045], ["O", 0.8973, 0.3802, 0.3861], ["O", 0.4833, 0.9588, 0.5009], ["O", 0.6715, 0.891, 0.4756], ["O", 0.7103, 0.3721, 0.8449], ["O", 0.1053, 0.6078, 0.3927], ["O", 0.8484, 0.9044, 0.988], ["Nb", 0.2664, 0.1659, 0.8471], ["B", 0.228, 0.7157, 0.8267], ["B", 0.9786, 0.0373, 0.7705], ["O", 0.5097, 0.6874, 0.6505], ["Nb", 0.7422, 0.235, 0.8741], ["O", 0.5652, 0.4587, 0.4225], ["O", 0.4839, 0.0436, 0.7726], ["B", 0.4111, 0.8792, 0.6025], ["O", 0.274, 0.426, 0.7131], ["Nb", 0.0235, 0.3922, 0.8562], ["O", 0.1769, 0.1981, 0.409], ["O", 0.9273, 0.2877, 0.9736], ["Nb", 0.4347, 0.7581, 0.9088], ["O", 0.293, 0.1599, 0.6257], ["O", 0.7586, 0.3535, 0.7706], ["O", 0.4168, 0.8011, 0.5733], ["O", 0.6264, 0.6126, 0.9875], ["O", 0.1676, 0.7673, 0.7947], ["B", 0.4316, 0.6265, 0.6731], ["O", 0.2429, 0.0991, 0.8952], ["O", 0.4964, 0.0161, 0.4229], ["O", 0.9182, 0.2634, 0.8577], ["O", 0.1851, 0.6374, 0.9764], ["O", 0.5058, 0.8936, 0.6284], ["B", 0.4017, 0.0524, 0.5064], ["O", 0.4178, 0.3658, 0.9108], ["B", 0.18, 0.0379, 0.4982], ["O", 0.2711, 0.5648, 0.5494], ["O", 0.653, 0.1006, 0.9896], ["O", 0.4342, 0.1718, 0.501], ["O", 0.2286, 0.3627, 0.6367], ["B", 0.4284, 0.355, 0.9495], ["O", 0.4668, 0.7653, 0.9609], ["Nb", 0.6399, 0.7253, 0.4647], ["O", 0.7033, 0.2823, 0.4212], ["O", 0.4388, 0.5022, 0.675], ["O", 0.2622, 0.7483, 0.4281], ["B", 0.2694, 0.0375, 0.6319], ["O", 0.7918, 0.2643, 0.9233], ["O", 0.5507, 0.7789, 0.8088], ["B", 0.1871, 0.5123, 0.7051], ["O", 0.7562, 0.6935, 0.8188], ["O", 0.0841, 0.2049, 0.62], ["B", 0.4029, 0.1876, 0.7069], ["B", 0.2043, 0.6016, 0.888], ["O", 0.7929, 0.9032, 0.8163], ["O", 0.7848, 0.5531, 0.7553], ["O", 0.1699, 0.6392, 0.8491], ["B", 0.4675, 0.289, 0.8852], ["O", 0.1379, 0.529, 0.6705], ["O", 0.3625, 0.9202, 0.8987], ["Nb", 0.7574, 0.489, 0.8066], ["Nb", 0.1737, 0.0172, 0.7155], ["B", 0.7893, 0.4348, 0.7419], ["O", 0.7882, 0.1961, 0.6916], ["O", 0.5037, 0.5524, 0.5763], ["B", 0.8102, 0.0273, 0.8164], ["O", 0.5961, 0.5643, 0.8147], ["O", 0.3478, 0.7554, 0.832], ["O", 0.1461, 0.536, 0.6052], ["O", 0.7683, 0.9822, 0.6762], ["Nb", 0.2526, 0.7355, 0.7362], ["B", 0.0954, 0.8648, 0.5271], ["O", 0.2849, 0.0203, 0.5178], ["O", 0.4936, 0.0983, 0.7079], ["B", 0.3631, 0.0158, 0.7761]]}, "definitions": "The barrier for holes is the channel's valence edge less the insulator's, and that for electrons is the insulator's conduction edge less the channel's. By our own rule, the glass's valence edge passes over one filled level for every 20 anions, which in oxides usually puts it 0.2 to 0.7 eV under the highest, and with nitrogen can put it further. Its conduction edge passes over up to as many empty levels that are spread over fewer than ten atoms.", "notes_on_the_results": {"why_null": "Most of this design's stacks have no gap, so charge can cross their interfaces and pin the line-up. The mean barriers are left null, as are those of each stack with no gap."}, "run_times": ["r²SCAN and HSE06 on the channel's crystal in our DFT code (8 atoms): 26 s on 16 vCPUs (Intel Xeon).", "melt, quench and vibrations of the glass with PET-MAD, 6 runs (119 atoms): 2,079 to 3,097 s each on 4 vCPUs (AMD EPYC, Intel Xeon).", "r²SCAN relaxation of the glass in our DFT code, 6 runs (119 atoms): 499 to 1,182 s each on 16 vCPUs (AMD EPYC, Intel Xeon).", "levels of the glass in our DFT code, once with HSE06 and twice with dielectric-dependent PBE0, 6 runs (119 atoms): 272 to 757 s each on 16 vCPUs (AMD EPYC, Intel Xeon).", "melt and quench of the insulator on the channel with PET-MAD, 10 runs (239 atoms): 668 to 5,794 s each on 16 vCPUs (AMD EPYC, Intel Xeon).", "r²SCAN relaxation of the stack in our DFT code, 10 runs (239 atoms): 198 to 500 s each on 16 vCPUs (AMD EPYC, Intel Xeon)."]}